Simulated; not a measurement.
{"material": "amorphous SiO₂/largely crystalline HfO₂ with an oxide layer of 75% Dy and 25% Rb", "family": "dipole layers between amorphous silica and largely crystalline hafnia", "design": {"dopant": "Rb", "codopant": "Dy", "share": 75}, "added_cations_1e14_per_cm2": {"Dy": 5.44, "Rb": 1.81}, "method": "Learned potentials made this structure. NEP89 quenched the two films, and PET-MAD relaxed them, and then, with every mass set to 25 u, melted the middle of the stack at 5000 K, held it at 3200 K for 4.5 ps, cooled it to 1400 K in 9 ps and then to 100 K, and relaxed it. r²SCAN in our DFT code at 500 eV (PAW, Γ point, dipole correction) then relaxed it for up to 12 steps, towards 0.12 eV/Å. Atoms tagged 0 stayed where the potentials put them, and those tagged 2 moved as one body. The undoped stacks' and crystalline oxides' values were calculated beforehand in our DFT code, with the same PAW files. A threshold shift is the vacuum step of a blank, which is the same stack with a layer of HfO₂, less this stack's. The learned potential is poor for open 4f shells, so it melted Y in place of Dy, and only the DFT relaxation tells the two apart. There Dy is trivalent, with its 4f electrons held in the core, so their levels are left out of the gap.", "check_against_measurements": "This method missed its check: for six elements, differences between mean shifts were 0.32 V off, where 0.25 was allowed and predicting no change gives 0.44. That supports a large change's direction, and not its size. The other quantities are unchecked. Measured with Dy alone, in other stacks: about −0.25 V from a 1 nm cap, of which an unknown share reached the interface (Van Elshocht et al., Journal of Vacuum Science and Technology B 27, 209, 2009). No measured shift was compared for Rb.", "limits": "There is no silicon channel, gate metal or fixed charge, and the layer was put at the interface by hand. The potentials have no explicit long-range electrostatics. PET-MAD's energies favour large dipoles more than r²SCAN's do, so it probably exaggerates differences between layers. The slab's free faces can set its gap. The melt's height is fixed by an assumed volume for each oxide, which the added thickness mostly repeats.", "note": "This is one small glass. Its step scatters from glass to glass by 0.6 to 1.2 V, depending on the layer, so only the mean of many is a prediction. A state's shares are as our DFT code divides it among the atoms, and another division would give other shares.", "caution": "Some of these results are doubtful; see the notes after them.", "zero_of_the_shifts": "The blank only adds HfO₂ to HfO₂, which should shift nothing, yet its vacuum step lies 0.26 ± 0.05 V from that of the stack with no layer, for an unknown cause. So the zero of these shifts is unsure by about that much, and those from the blank were mostly more negative than the measured ones.", "threshold_shift_of_all_cells_V": {"mean": -0.789, "standard_error": 0.092, "cells": 127, "mean_from_the_stack_with_no_layer": -0.521}, "r2SCAN": {"vacuum_step_hafnia_less_silica_eV": -3.442, "slab_gap_eV": 2.298, "highest_filled_state_shares": {"O": 0.95, "Si": 0.04, "Hf": 0.0, "Dy": 0.02, "Rb": 0.0}, "lowest_empty_state_shares": {"O": 0.4, "Si": 0.0, "Hf": 0.6, "Dy": 0.0, "Rb": 0.0}, "threshold_shift_V": 1.588, "largest_force_left_eV_per_angstrom": 0.07, "dopants": {"Dy": {"effective_coordination_number": 4.94, "oxygen_bond_angstrom": 2.237, "share_of_its_oxygens_on_Si": 0.52, "share_of_its_oxygens_on_Hf": 0.48}, "Rb": {"effective_coordination_number": 6.03, "oxygen_bond_angstrom": 3.022, "share_of_its_oxygens_on_Si": 0.69, "share_of_its_oxygens_on_Hf": 0.46}}, "Si_O_Si_bridges": 40, "oxygens_on_one_Si": 16, "O_O_bonds": 0}, "structure_from_the_learned_potentials": {"cell_angstrom": [10.5, 10.5, 29.0], "elements": "O O O O O O O O O O Si O O Si O Si O Si Si Si O O Si O Si Si O O O O O O O O O Si Si Si Si O O O O Si Si Si Si O O O O O O Si O Si Si Si O Si Si O O O Si O O O O O O O Hf O O Hf O O O Hf Hf O Hf O Hf Hf Hf Hf O Hf O O Hf O O O Hf Hf Hf O O O O O O O O O O O O Hf Hf O Hf Hf O O O Hf O O Hf O O O O O Hf O O O O O O Hf O O Hf O O O O Hf O Dy Dy O O Dy Rb Dy O Dy O O Rb O Dy O O O", "tags": "000000101001100110010111001110000001011111110011010100101011101010111111111211222211112211212122112222211112221211221211111121212122122122112222111111111111111111", "positions_angstrom": [[5.554, 1.892, 6.033], [6.562, 4.452, 5.525], [10.26, 9.547, 7.47], [0.335, 1.472, 8.589], [4.855, 10.169, 7.397], [3.696, 0.195, 5.057], [1.713, 4.841, 9.579], [0.95, 10.071, 5.143], [10.492, 6.542, 10.415], [6.982, 8.707, 7.498], [5.445, 3.518, 6.327], [7.454, 8.875, 17.194], [3.72, 3.859, 11.066], [2.313, 3.588, 5.961], [0.058, 5.784, 7.736], [3.386, 7.615, 9.368], [0.93, 7.75, 12.659], [0.138, 5.9, 6.121], [1.889, 1.726, 8.193], [4.022, 10.497, 12.608], [4.656, 7.613, 8.302], [1.964, 7.275, 8.652], [3.123, 7.837, 16.312], [8.112, 3.679, 9.188], [2.177, 0.62, 5.517], [10.296, 10.442, 8.799], [6.524, 3.318, 19.038], [2.537, 0.201, 11.923], [9.209, 1.828, 10.946], [8.821, 9.131, 5.44], [3.919, 3.954, 5.869], [5.776, 3.847, 7.917], [0.394, 7.495, 5.772], [2.238, 0.575, 7.125], [6.264, 9.827, 5.257], [6.318, 0.241, 10.656], [7.304, 8.705, 5.885], [2.713, 5.021, 10.842], [0.866, 6.129, 9.074], [6.304, 5.522, 9.927], [9.012, 10.151, 9.718], [7.376, 3.37, 11.733], [3.355, 9.118, 9.988], [0.364, 6.396, 12.006], [7.601, 5.665, 5.967], [6.919, 4.729, 8.721], [9.007, 0.223, 11.277], [5.01, 0.612, 11.51], [7.612, 5.646, 7.589], [5.696, 3.434, 13.824], [9.173, 5.46, 5.52], [9.948, 10.338, 12.487], [2.057, 3.175, 7.508], [10.387, 9.056, 5.928], [0.957, 9.886, 9.836], [5.102, 0.3, 5.913], [5.557, 2.046, 14.553], [5.566, 8.991, 8.263], [7.153, 6.368, 13.5], [2.398, 10.405, 10.314], [7.889, 2.656, 10.417], [7.103, 7.134, 5.43], [3.474, 6.529, 10.61], [1.957, 2.213, 5.094], [8.613, 6.222, 14.112], [1.336, 4.87, 5.611], [5.981, 9.484, 9.724], [9.294, 7.532, 14.829], [1.688, 5.382, 12.129], [9.709, 5.726, 12.968], [2.752, 1.286, 9.504], [6.796, 1.552, 9.845], [3.005, 0.693, 19.663], [9.485, 6.168, 17.565], [4.4, 0.929, 13.951], [1.272, 7.292, 22.411], [6.103, 4.113, 16.659], [4.605, 4.556, 20.362], [8.271, 5.926, 23.887], [10.022, 4.627, 23.516], [4.774, 2.042, 22.414], [4.774, 5.923, 23.883], [9.931, 2.956, 19.298], [6.179, 1.075, 17.917], [9.195, 8.145, 16.784], [9.943, 6.354, 19.583], [6.52, 9.875, 23.513], [6.524, 4.63, 23.514], [9.688, 9.911, 16.042], [6.651, 1.296, 19.82], [6.52, 8.403, 22.121], [1.613, 9.739, 19.904], [1.271, 2.041, 22.415], [8.633, 4.654, 19.522], [1.27, 8.732, 23.936], [8.27, 0.674, 23.89], [6.432, 5.12, 20.0], [9.96, 9.995, 19.89], [10.02, 9.877, 23.514], [3.023, 3.152, 22.13], [10.022, 3.153, 22.128], [8.269, 8.732, 23.933], [4.775, 3.483, 23.94], [1.3, 7.075, 20.33], [4.791, 7.243, 20.276], [3.276, 3.909, 18.245], [4.671, 1.818, 20.254], [4.768, 0.673, 23.886], [10.022, 8.402, 22.124], [3.022, 8.404, 22.124], [10.138, 0.976, 18.718], [8.271, 7.291, 22.409], [2.684, 4.174, 20.074], [1.815, 7.934, 15.338], [4.771, 7.291, 22.409], [3.023, 4.627, 23.516], [1.569, 2.323, 20.242], [1.272, 5.922, 23.884], [8.404, 2.11, 20.378], [4.928, 2.872, 17.745], [0.736, 4.627, 19.378], [1.653, 0.5, 14.974], [7.959, 4.695, 17.346], [4.52, 2.266, 15.852], [8.272, 3.484, 23.94], [9.976, 8.377, 18.723], [10.019, 5.874, 21.928], [3.177, 1.28, 17.786], [8.272, 2.04, 22.416], [4.296, 9.651, 19.466], [1.271, 3.48, 23.943], [3.014, 0.625, 21.929], [9.073, 2.99, 17.451], [3.022, 5.876, 21.93], [10.017, 0.624, 21.93], [2.995, 8.076, 19.682], [4.771, 8.731, 23.937], [6.519, 0.625, 21.93], [3.298, 0.549, 15.869], [8.181, 7.169, 20.334], [1.269, 0.672, 23.888], [6.523, 5.875, 21.926], [6.524, 3.154, 22.126], [3.02, 9.878, 23.514], [4.122, 9.005, 13.116], [3.07, 7.203, 13.363], [5.637, 4.616, 11.723], [3.891, 9.263, 16.378], [7.478, 10.379, 11.733], [6.514, 8.334, 19.157], [9.262, 2.753, 13.586], [5.696, 5.452, 14.857], [4.469, 5.717, 13.166], [0.376, 9.394, 14.144], [4.007, 6.694, 15.596], [2.76, 7.41, 17.857], [1.426, 4.91, 16.383], [8.345, 5.128, 15.36], [8.037, 0.678, 16.724], [6.657, 6.153, 18.334], [7.844, 10.078, 19.727], [6.922, 1.337, 15.032]]}, "structure_after_r2SCAN": {"cell_angstrom": [10.5, 10.5, 29.0], "elements": "O O O O O O O O O O Si O O Si O Si O Si Si Si O O Si O Si Si O O O O O O O O O Si Si Si Si O O O O Si Si Si Si O O O O O O Si O Si Si Si O Si Si O O O Si O O O O O O O Hf O O Hf O O O Hf Hf O Hf O Hf Hf Hf Hf O Hf O O Hf O O O Hf Hf Hf O O O O O O O O O O O O Hf Hf O Hf Hf O O O Hf O O Hf O O O O O Hf O O O O O O Hf O O Hf O O O O Hf O Dy Dy O O Dy Rb Dy O Dy O O Rb O Dy O O O", "tags": "000000101001100110010111001110000001011111110011010100101011101010111111111211222211112211212122112222211112221211221211111121212122122122112222111111111111111111", "positions_angstrom": [[5.554, 1.892, 6.033], [6.562, 4.452, 5.525], [10.26, 9.547, 7.47], [0.335, 1.472, 8.589], [4.855, 10.169, 7.397], [3.696, 0.195, 5.057], [1.678, 4.878, 9.666], [0.95, 10.071, 5.143], [10.449, 6.607, 10.414], [6.982, 8.707, 7.498], [5.445, 3.518, 6.327], [7.297, 9.219, 17.218], [3.691, 3.979, 11.251], [2.313, 3.588, 5.961], [0.058, 5.784, 7.736], [3.384, 7.633, 9.364], [0.808, 7.903, 12.683], [0.138, 5.9, 6.121], [1.889, 1.726, 8.193], [3.941, 10.628, 12.672], [4.656, 7.613, 8.302], [1.957, 7.283, 8.667], [2.955, 8.032, 16.383], [8.073, 3.68, 9.228], [2.177, 0.62, 5.517], [10.296, 10.442, 8.799], [6.296, 3.66, 19.076], [2.49, 0.264, 11.921], [9.087, 1.904, 10.974], [8.821, 9.131, 5.44], [3.919, 3.954, 5.869], [5.776, 3.847, 7.917], [0.394, 7.495, 5.772], [2.238, 0.575, 7.125], [6.264, 9.827, 5.257], [6.28, 0.207, 10.671], [7.304, 8.705, 5.885], [2.674, 5.111, 10.927], [0.846, 6.15, 9.083], [6.297, 5.57, 9.896], [9.012, 10.2, 9.731], [7.146, 3.363, 11.727], [3.345, 9.125, 10.026], [0.29, 6.535, 12.012], [7.601, 5.665, 5.967], [6.919, 4.729, 8.721], [8.964, 0.295, 11.268], [4.991, 0.548, 11.558], [7.612, 5.646, 7.589], [5.614, 3.721, 13.89], [9.173, 5.46, 5.52], [9.922, 10.495, 12.492], [2.057, 3.175, 7.508], [10.387, 9.056, 5.928], [0.95, 9.884, 9.843], [5.102, 0.3, 5.913], [5.436, 2.31, 14.557], [5.566, 8.991, 8.263], [7.055, 6.509, 13.407], [2.386, 10.42, 10.311], [7.739, 2.666, 10.43], [7.103, 7.134, 5.43], [3.474, 6.572, 10.626], [1.957, 2.213, 5.094], [8.488, 6.432, 14.093], [1.336, 4.87, 5.611], [5.965, 9.447, 9.744], [9.1, 7.775, 14.822], [1.629, 5.554, 12.189], [9.632, 5.894, 13.017], [2.756, 1.295, 9.506], [6.719, 1.517, 9.84], [2.811, 1.006, 19.648], [9.278, 6.49, 17.59], [4.303, 1.195, 13.93], [1.059, 7.635, 22.434], [5.905, 4.422, 16.692], [4.372, 4.88, 20.4], [8.058, 6.269, 23.91], [9.809, 4.97, 23.538], [4.561, 2.386, 22.437], [4.561, 6.266, 23.906], [9.715, 3.292, 19.325], [6.015, 1.389, 17.947], [9.009, 8.45, 16.766], [9.733, 6.694, 19.589], [6.307, 10.219, 23.536], [6.311, 4.973, 23.537], [9.53, 10.184, 16.02], [6.448, 1.644, 19.84], [6.307, 8.746, 22.144], [1.409, 10.073, 19.922], [1.058, 2.384, 22.438], [8.423, 4.989, 19.555], [1.057, 9.075, 23.959], [8.057, 1.017, 23.913], [6.176, 5.478, 20.013], [9.758, 10.311, 19.904], [9.807, 10.22, 23.537], [2.81, 3.496, 22.152], [9.809, 3.496, 22.15], [8.056, 9.076, 23.956], [4.562, 3.826, 23.963], [1.073, 7.435, 20.364], [4.608, 7.557, 20.307], [3.056, 4.15, 18.245], [4.456, 2.138, 20.275], [4.555, 1.017, 23.909], [9.809, 8.746, 22.147], [2.809, 8.747, 22.147], [9.908, 1.293, 18.732], [8.058, 7.634, 22.431], [2.467, 4.471, 20.045], [1.634, 8.096, 15.426], [4.558, 7.634, 22.432], [2.81, 4.97, 23.539], [1.356, 2.638, 20.258], [1.059, 6.265, 23.907], [8.198, 2.457, 20.406], [4.744, 3.15, 17.728], [0.525, 4.968, 19.395], [1.57, 0.652, 15.004], [7.749, 5.012, 17.372], [4.394, 2.504, 15.856], [8.06, 3.827, 23.963], [9.778, 8.714, 18.718], [9.806, 6.217, 21.951], [3.032, 1.515, 17.762], [8.059, 2.384, 22.438], [4.09, 9.96, 19.505], [1.058, 3.824, 23.966], [2.801, 0.968, 21.952], [8.868, 3.316, 17.495], [2.809, 6.219, 21.952], [9.804, 0.968, 21.953], [2.796, 8.392, 19.715], [4.558, 9.074, 23.96], [6.306, 0.968, 21.952], [3.221, 0.732, 15.847], [7.974, 7.532, 20.354], [1.056, 1.016, 23.911], [6.31, 6.218, 21.949], [6.311, 3.497, 22.149], [2.807, 10.222, 23.537], [3.958, 9.223, 13.409], [2.914, 7.386, 13.44], [5.61, 4.873, 11.756], [3.73, 9.454, 16.49], [7.46, 10.371, 11.735], [6.32, 8.681, 19.153], [9.139, 2.923, 13.505], [5.576, 5.734, 14.86], [4.347, 5.956, 13.208], [0.268, 9.567, 14.16], [3.845, 6.893, 15.674], [2.573, 7.626, 17.936], [1.181, 5.186, 16.307], [8.172, 5.405, 15.393], [7.911, 0.982, 16.757], [6.451, 6.495, 18.343], [7.641, 10.414, 19.767], [6.792, 1.595, 15.064]]}, "notes_on_the_results": {"known_limit": "Where our DFT code holds a lanthanide's 4f shell in the core, it uses pslibrary's PAW files with an added f projector. That projector was set by agreement with VASP, so a repeat in VASP isn't wholly independent. "}, "run_times": ["melt and quench of 2 cells with the learned potential PET-MAD, 64 runs (162 atoms): 2,013 to 7,165 s each on 4 vCPUs (AMD EPYC, Intel Xeon).", "r²SCAN relaxation in our DFT code, 127 runs (162 atoms): 134 to 1,082 s each on 16 vCPUs (AMD EPYC, Intel Xeon).", "HSE06 single point in our DFT code, 4 runs (162 atoms): 441 to 840 s each on 16 vCPUs (AMD EPYC, Intel Xeon)."]}